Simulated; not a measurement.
{"formula": "AgNbO3", "space_group": "R-3", "property": "spin–orbit splittings at the band edges", "method": {"name": "r²SCAN with spin–orbit coupling", "program": "dft", "known_error": "In our tests on 11 semiconductors with no atom heavier than tellurium, r²SCAN's split-off energies were typically 5% under the measured ones (in Carrier and Wei, arXiv:cond-mat/0403409), while its gaps are usually too narrow, and its spin splittings have had only one test against measurement (Sakano et al., arXiv:1205.3005)."}, "notes": ["The bands, and so the gap, were made self-consistent with spin–orbit coupling, with no atom moved.", "The crystal has an inversion, which with time reversal keeps every level twofold, so no band's spins are split.", "Coordinates of k are in the reciprocal axes of the conventional cell.", "The remaining notes are on the crystal's structure and ground state.", "r²SCAN puts Cu's and Ag's filled d levels too high, so such a compound's gap is typically 0.8 to 1.5 eV too narrow, and can close."], "structure": {"cell": {"a": 5.358, "c": 16.283}, "sites": [["Ag", "6c", 0, 0, 0.1406], ["Nb", "6c", 0, 0, 0.3496], ["O", "18f", 0.0105, 0.3961, 0.9315]], "relaxed_in": "r²SCAN", "starting_structure": "a calculated one from the Open Quantum Materials Database"}, "values": {"r²SCAN_gap_without_the_coupling_eV": 2.71, "r²SCAN_gap_with_the_coupling_eV": 2.66, "valence_top_at": "near k = (0.17, −0.07, 0.56)", "conduction_bottom_at": "near k = (0.04, 0.21, 0.08)", "valence_spin_splitting_meV": 0, "valence_spin_splitting_coefficient_α_eV_Å": 0, "conduction_spin_splitting_meV": 0, "conduction_spin_splitting_coefficient_α_eV_Å": 0}, "measured": ["Measured on AgNbO3 (Pbcm): band gap 2.8 eV (polycrystal, UV-vis absorption).", "Measured on AgNbO3 (phase not stated): band gap 2.9 eV."], "ground_state": {"method": "r²SCAN", "program": "dft", "energy_above_hull_meV_per_atom": 11, "magnetic_order": "none"}, "notes_on_the_results": {"notes": ["Without the coupling, neither edge is a threefold level that lies clear of the other bands, so no split-off energy is given.", "The remaining notes are on the crystal's structure and ground state.", "The crystal lies 11 meV per atom above another structure of this formula, one built by analogy in space group C2/m."]}, "run_times": {"this_property": ["r²SCAN+SOC single point with band energies (10 atoms, 81 k-points, with a search for the band edges over many further k-points): 8 s on 16 vCPUs (AMD EPYC)."]}}